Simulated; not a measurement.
{"formula": "BiBeF5", "space_group": "C2/c", "property": "spin–orbit splittings at the band edges", "method": {"name": "r²SCAN with spin–orbit coupling", "program": "dft", "known_error": "In our tests on 11 semiconductors with no atom heavier than tellurium, r²SCAN's split-off energies were typically 5% under the measured ones (in Carrier and Wei, arXiv:cond-mat/0403409), while its gaps are usually too narrow, and its spin splittings have had only one test against measurement (Sakano et al., arXiv:1205.3005)."}, "notes": ["The bands, and so the gap, were made self-consistent with spin–orbit coupling, with no atom moved.", "The crystal has an inversion, which with time reversal keeps every level twofold, so no band's spins are split.", "Coordinates of k are in the reciprocal axes of the conventional cell.", "The remaining notes are on the crystal's structure and ground state.", "Without spin–orbit coupling, the gap in r²SCAN of a compound of Pb, Bi or Po can be far wider than the real one, as it is in PbTe and Bi₂Te₃.", "With spin–orbit coupling a gap in r²SCAN is usually too narrow, so it needn't be nearer the real one than the gap without."], "values": {"r²SCAN_gap_without_the_coupling_eV": 4.94, "r²SCAN_gap_with_the_coupling_eV": 3.91, "valence_top_at": "Γ", "conduction_bottom_at": "near k = (0, 0.44, 0)", "valence_spin_splitting_meV": 0, "valence_spin_splitting_coefficient_α_eV_Å": 0, "conduction_spin_splitting_meV": 0, "conduction_spin_splitting_coefficient_α_eV_Å": 0}, "structure": {"cell": {"a": 8.34, "b": 7.389, "c": 8.183, "beta": 117.33}, "sites": [["Bi", "4c", 0.25, 0.25, 0], ["Be", "4e", 0, 0.1551, 0.25], ["F", "4e", 0, 0.6573, 0.25], ["F", "8f", 0.1044, 0.2738, 0.1752], ["F", "8f", 0.1358, 0.0331, 0.4091]], "relaxed_in": "r²SCAN", "starting_structure": "a calculated one from the Alexandria database"}, "ground_state": {"method": "r²SCAN", "program": "dft", "energy_above_hull_meV_per_atom": 83, "magnetic_order": "none"}, "notes_on_the_results": {"notes": ["Without the coupling, neither edge is a threefold level that lies clear of the other bands, so no split-off energy is given."]}, "run_times": {"this_property": ["r²SCAN+SOC single point with band energies (14 atoms, 45 k-points, with a search for the band edges over many further k-points): 15 s on 16 vCPUs (Intel Xeon)."]}}